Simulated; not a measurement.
{"material": "amorphous SiO₂/largely crystalline HfO₂ with an oxide layer of Sn, at 3.6×10¹⁴ cations/cm²", "family": "thinner and thicker dipole layers between amorphous silica and largely crystalline hafnia", "design": {"dopant": "Sn", "codopant": null, "share": 50, "cations": 4}, "added_cations_1e14_per_cm2": {"Sn": 3.63}, "method": "Learned potentials made this structure. NEP89 quenched the two films, and PET-MAD relaxed them, and then, with every mass set to 25 u, melted the middle of the stack at 5000 K, held it at 3200 K for 4.5 ps, cooled it to 1400 K in 9 ps and then to 100 K, and relaxed it. r²SCAN at 500 eV (PAW, Γ point, dipole correction) then relaxed it for up to 12 steps, towards 0.12 eV/Å. Atoms tagged 0 stayed where the potentials put them, and those tagged 2 moved as one body. The undoped stacks' and crystalline oxides' values were calculated beforehand in the DFT code, with the same PAW files. A threshold shift is the vacuum step of a blank, which is the same stack with a layer of HfO₂, less this stack's. The blank's layer has as many cations as this one. What HSE06 adds to the blank is taken from a blank with eight. No cell was tested for whether bonds still join the silica to the hafnia.", "check_against_measurements": "At this dose the method failed its check. With La, Al and Y, mean shifts from the blank were 0.165 V off, where predicting no shift gives 0.166, though the three came out in the measured order. From the stack with no layer, which wasn't the check's zero, they were 0.05 V off. The measured values were interpolated or scaled from other doses, and the other elements and quantities are unchecked at this one. No measured shift was compared for Sn.", "limits": "There is no silicon channel, gate metal or fixed charge, and the layer was put at the interface by hand. The potentials have no explicit long-range electrostatics. PET-MAD's energies favour large dipoles more than r²SCAN's do, so it probably exaggerates differences between layers. The slab's free faces can set its gap. The melt's height is fixed by an assumed volume for each oxide, which the added thickness mostly repeats.", "note": "This is one small glass. Its step scatters from glass to glass by 0.6 to 1.2 V, depending on the layer, so only the mean of many is a prediction. A state's shares are as the DFT code divides it among the atoms, and another division would give other shares.", "zero_of_the_shifts": "The blank only adds HfO₂ to HfO₂, which should shift nothing, yet its vacuum step lies 0.21 ± 0.05 V from that of the stack with no layer, for an unknown cause. So the zero of these shifts is unsure by about that much, and those from the blank were mostly more negative than the measured ones. This layer's mean shift is negative from the blank and positive from the stack with no layer, so the calculation doesn't show which way it moves a threshold.", "threshold_shift_of_all_cells_V": {"mean": -0.082, "standard_error": 0.066, "cells": 118, "mean_from_the_stack_with_no_layer": 0.111}, "r2SCAN": {"vacuum_step_hafnia_less_silica_eV": -2.059, "slab_gap_eV": 2.437, "highest_filled_state_shares": {"O": 0.96, "Si": 0.0, "Hf": 0.04, "Sn": 0.0}, "lowest_empty_state_shares": {"O": 0.55, "Si": 0.03, "Hf": 0.08, "Sn": 0.34}, "threshold_shift_V": 0.177, "largest_force_left_eV_per_angstrom": 0.063, "dopants": {"Sn": {"effective_coordination_number": 4.3, "oxygen_bond_angstrom": 2.062, "share_of_its_oxygens_on_Si": 0.5, "share_of_its_oxygens_on_Hf": 0.62}}, "Si_O_Si_bridges": 42, "oxygens_on_one_Si": 12, "O_O_bonds": 1}, "structure_from_the_learned_potentials": {"cell_angstrom": [10.5, 10.5, 28.0], "elements": "O O Si O O O O Si O O O Si O O O Si O Si Si O O O O O O O Si O Si Si O O O Si O O Si O Si O Si O O O O Si O O Si O Si O O O O Si O O Si O O Si Si O O Si Si O Si Si O O O Hf O Hf O Hf Hf Hf Hf Hf O O O O O Hf O O O O O O O Hf O Hf O Hf O Hf O O Hf O Hf O Hf O O O Hf O O O O Hf O O O O O Hf O Hf Hf O O O Hf O Hf O O O O Hf O Hf O O O O Sn O O Sn O O O O Sn O Sn O", "tags": "011101100111100111110100110110010101000001100110000011000111101100001101111222121222221211121211222122211122121111222122121211211211111122222121111111111111", "positions_angstrom": [[8.967, 6.445, 8.271], [6.339, 0.688, 14.82], [9.903, 9.085, 15.061], [5.065, 6.871, 9.705], [9.405, 0.626, 8.157], [10.496, 4.496, 12.483], [9.155, 4.991, 10.382], [9.169, 3.607, 6.402], [5.308, 5.463, 5.443], [6.177, 0.862, 11.489], [7.624, 9.19, 12.544], [7.464, 7.612, 11.981], [3.325, 7.247, 11.622], [7.286, 8.563, 8.034], [1.901, 3.538, 7.684], [2.011, 10.36, 10.929], [8.487, 0.161, 10.505], [2.008, 4.318, 9.102], [9.743, 10.363, 9.532], [2.645, 9.494, 9.694], [4.008, 9.13, 7.524], [3.592, 4.738, 9.284], [6.119, 5.39, 7.876], [0.86, 5.498, 8.944], [5.004, 9.251, 10.786], [0.1, 8.512, 16.454], [3.455, 10.267, 8.519], [0.26, 6.862, 11.392], [4.752, 7.667, 11.068], [6.698, 5.622, 6.324], [3.082, 10.198, 5.362], [0.608, 0.38, 10.258], [2.336, 0.606, 7.695], [9.977, 1.371, 13.619], [7.866, 4.524, 5.977], [3.348, 0.796, 11.322], [9.377, 0.523, 6.53], [7.292, 7.122, 5.968], [1.704, 3.716, 6.081], [3.676, 7.601, 5.228], [1.979, 0.696, 6.1], [1.644, 9.539, 12.262], [5.901, 7.242, 12.146], [3.804, 6.419, 7.408], [4.608, 0.813, 9.042], [1.137, 3.407, 11.987], [7.13, 3.832, 14.832], [8.884, 2.026, 6.078], [8.414, 7.812, 8.945], [9.402, 3.874, 7.987], [4.685, 5.792, 8.599], [0.396, 0.261, 5.952], [1.437, 3.43, 10.368], [10.382, 7.806, 14.144], [2.661, 4.949, 5.518], [9.754, 5.168, 8.892], [0.123, 4.007, 5.72], [8.45, 6.431, 12.54], [7.666, 0.229, 11.879], [4.785, 5.542, 14.331], [7.766, 7.631, 10.396], [7.172, 8.71, 6.401], [9.684, 5.703, 11.742], [0.58, 1.952, 12.536], [8.358, 9.813, 6.032], [4.127, 9.036, 5.907], [3.829, 6.07, 5.825], [2.122, 2.226, 5.524], [5.365, 6.778, 15.145], [4.831, 0.366, 10.683], [5.762, 9.239, 5.735], [9.722, 8.781, 9.159], [0.372, 5.112, 19.261], [6.178, 2.443, 15.904], [4.442, 8.173, 15.221], [3.838, 9.49, 21.237], [0.337, 5.608, 22.717], [2.086, 1.653, 22.341], [3.924, 8.164, 17.315], [7.334, 4.246, 21.247], [2.216, 5.665, 18.677], [2.087, 6.905, 22.345], [9.077, 5.656, 20.766], [7.339, 8.053, 22.772], [9.074, 0.405, 20.754], [0.336, 8.051, 22.768], [2.604, 9.646, 16.861], [0.336, 4.242, 21.243], [7.514, 9.965, 19.066], [0.454, 9.459, 19.099], [7.272, 4.589, 19.115], [5.589, 8.375, 20.957], [5.301, 3.832, 17.254], [2.085, 5.655, 20.762], [10.038, 2.327, 14.9], [0.192, 3.31, 16.453], [7.334, 2.8, 22.77], [7.336, 9.491, 21.238], [9.083, 3.129, 20.954], [9.059, 5.349, 18.508], [9.086, 8.375, 20.953], [0.335, 9.49, 21.239], [7.331, 0.358, 22.712], [2.183, 6.867, 17.008], [5.484, 5.38, 18.509], [9.498, 3.191, 18.13], [9.082, 1.655, 22.34], [5.585, 3.129, 20.956], [2.084, 0.168, 18.496], [5.588, 5.657, 20.764], [6.836, 1.719, 17.9], [9.974, 5.357, 16.657], [0.748, 6.545, 15.619], [5.703, 9.285, 17.21], [3.838, 0.356, 22.71], [2.088, 3.126, 20.951], [0.337, 2.799, 22.763], [8.578, 1.552, 18.848], [5.584, 0.406, 20.752], [3.837, 8.05, 22.768], [1.924, 4.104, 17.478], [2.087, 8.376, 20.953], [8.571, 7.231, 18.254], [5.588, 6.904, 22.35], [6.788, 7.444, 14.715], [3.516, 2.878, 17.528], [5.584, 1.651, 22.34], [3.969, 6.822, 18.848], [1.747, 1.653, 17.025], [0.328, 0.358, 22.71], [5.461, 0.328, 18.525], [4.569, 1.166, 16.754], [9.238, 9.069, 17.99], [9.602, 0.585, 17.626], [10.378, 10.397, 14.259], [7.874, 3.496, 16.056], [7.333, 5.609, 22.728], [9.085, 6.906, 22.349], [3.833, 2.798, 22.77], [3.836, 4.242, 21.244], [2.083, 0.403, 20.758], [3.806, 9.504, 19.054], [3.836, 5.608, 22.719], [3.792, 4.338, 19.137], [3.06, 4.596, 14.283], [1.236, 4.547, 15.134], [5.403, 6.496, 16.79], [1.63, 7.618, 12.526], [2.168, 6.557, 14.097], [8.522, 1.168, 12.9], [3.776, 3.002, 15.32], [2.583, 3.771, 12.602], [6.473, 9.328, 15.3], [3.663, 1.52, 18.996], [3.005, 0.703, 15.252], [8.447, 9.31, 15.814]]}, "structure_after_r2SCAN": {"cell_angstrom": [10.5, 10.5, 28.0], "elements": "O O Si O O O O Si O O O Si O O O Si O Si Si O O O O O O O Si O Si Si O O O Si O O Si O Si O Si O O O O Si O O Si O Si O O O O Si O O Si O O Si Si O O Si Si O Si Si O O O Hf O Hf O Hf Hf Hf Hf Hf O O O O O Hf O O O O O O O Hf O Hf O Hf O Hf O O Hf O Hf O Hf O O O Hf O O O O Hf O O O O O Hf O Hf Hf O O O Hf O Hf O O O O Hf O Hf O O O O Sn O O Sn O O O O Sn O Sn O", "tags": "011101100111100111110100110110010101000001100110000011000111101100001101111222121222221211121211222122211122121111222122121211211211111122222121111111111111", "positions_angstrom": [[8.967, 6.445, 8.271], [6.412, 0.895, 14.973], [9.862, 9.219, 15.096], [5.057, 6.878, 9.704], [9.405, 0.626, 8.157], [10.493, 4.542, 12.489], [9.16, 5.015, 10.389], [9.169, 3.607, 6.402], [5.308, 5.463, 5.443], [6.176, 0.881, 11.483], [7.627, 9.232, 12.527], [7.465, 7.65, 11.98], [3.328, 7.246, 11.629], [7.286, 8.563, 8.034], [1.901, 3.538, 7.684], [2.013, 10.393, 10.92], [8.495, 0.184, 10.498], [2.013, 4.325, 9.099], [9.745, 10.367, 9.528], [2.646, 9.504, 9.702], [4.008, 9.13, 7.524], [3.596, 4.737, 9.282], [6.119, 5.39, 7.876], [0.86, 5.498, 8.944], [4.997, 9.263, 10.802], [0.074, 8.716, 16.51], [3.455, 10.267, 8.519], [0.247, 6.905, 11.399], [4.757, 7.674, 11.067], [6.698, 5.622, 6.324], [3.082, 10.198, 5.362], [0.609, 0.395, 10.249], [2.336, 0.606, 7.695], [9.961, 1.466, 13.618], [7.866, 4.524, 5.977], [3.349, 0.822, 11.312], [9.377, 0.523, 6.53], [7.292, 7.122, 5.968], [1.704, 3.716, 6.081], [3.676, 7.601, 5.228], [1.979, 0.696, 6.1], [1.644, 9.58, 12.262], [5.906, 7.261, 12.149], [3.804, 6.419, 7.408], [4.608, 0.813, 9.042], [1.136, 3.46, 11.995], [7.404, 3.902, 15.009], [8.884, 2.026, 6.078], [8.414, 7.812, 8.945], [9.402, 3.874, 7.987], [4.685, 5.792, 8.599], [0.396, 0.261, 5.952], [1.463, 3.455, 10.387], [10.304, 7.918, 14.207], [2.661, 4.949, 5.518], [9.754, 5.168, 8.892], [0.123, 4.007, 5.72], [8.444, 6.465, 12.554], [7.675, 0.268, 11.865], [4.71, 5.688, 14.454], [7.765, 7.639, 10.396], [7.172, 8.71, 6.401], [9.674, 5.738, 11.748], [0.572, 2.005, 12.522], [8.358, 9.813, 6.032], [4.127, 9.036, 5.907], [3.829, 6.07, 5.825], [2.122, 2.226, 5.524], [5.3, 6.967, 15.197], [4.832, 0.378, 10.679], [5.762, 9.239, 5.735], [9.722, 8.783, 9.167], [0.317, 5.447, 19.323], [6.301, 2.641, 16.079], [4.389, 8.371, 15.272], [3.79, 9.78, 21.302], [0.289, 5.899, 22.782], [2.038, 1.944, 22.405], [3.873, 8.378, 17.366], [7.286, 4.536, 21.312], [2.165, 5.882, 18.716], [2.039, 7.196, 22.41], [9.029, 5.946, 20.83], [7.291, 8.344, 22.837], [9.026, 0.696, 20.819], [0.288, 8.342, 22.832], [2.583, 9.874, 16.926], [0.288, 4.533, 21.307], [7.449, 10.214, 19.15], [0.385, 9.768, 19.151], [7.227, 4.85, 19.174], [5.541, 8.666, 21.021], [5.278, 4.068, 17.268], [2.037, 5.945, 20.826], [10.05, 2.45, 14.873], [0.025, 3.502, 16.461], [7.286, 3.091, 22.834], [7.288, 9.782, 21.302], [9.035, 3.42, 21.018], [9.018, 5.602, 18.552], [9.037, 8.666, 21.018], [0.287, 9.781, 21.303], [7.283, 0.649, 22.776], [2.153, 7.06, 17.038], [5.439, 5.613, 18.554], [9.559, 3.407, 18.308], [9.034, 1.946, 22.404], [5.536, 3.42, 21.02], [2.058, 0.414, 18.543], [5.54, 5.948, 20.828], [6.783, 1.994, 18.057], [9.898, 5.58, 16.705], [0.698, 6.72, 15.665], [5.671, 9.495, 17.27], [3.79, 0.646, 22.775], [2.04, 3.417, 21.015], [0.288, 3.089, 22.827], [8.556, 1.795, 18.93], [5.535, 0.697, 20.816], [3.789, 8.341, 22.832], [1.83, 4.311, 17.556], [2.038, 8.666, 21.018], [8.507, 7.482, 18.305], [5.54, 7.195, 22.415], [6.718, 7.632, 14.746], [3.462, 3.126, 17.563], [5.536, 1.942, 22.405], [3.928, 7.054, 18.904], [1.7, 1.848, 17.069], [0.28, 0.649, 22.775], [5.42, 0.545, 18.588], [4.582, 1.415, 16.809], [9.206, 9.305, 18.012], [9.438, 0.82, 17.608], [10.355, 10.507, 14.28], [8.104, 3.596, 16.287], [7.285, 5.899, 22.792], [9.037, 7.197, 22.414], [3.785, 3.089, 22.834], [3.788, 4.533, 21.309], [2.035, 0.694, 20.822], [3.779, 9.744, 19.119], [3.788, 5.899, 22.784], [3.756, 4.572, 19.181], [2.969, 4.748, 14.323], [1.14, 4.725, 15.187], [5.371, 6.722, 16.846], [1.635, 7.667, 12.494], [2.129, 6.7, 14.132], [8.512, 1.225, 12.889], [3.628, 3.192, 15.396], [2.557, 3.865, 12.653], [6.434, 9.507, 15.372], [3.616, 1.765, 19.031], [2.987, 0.953, 15.329], [8.408, 9.452, 15.852]]}, "run_times": ["melt and quench of 2 cells with the learned potential PET-MAD, 64 runs (156 atoms): 2,024 to 5,084 s each on 4 vCPUs (AMD EPYC, Intel Xeon).", "r²SCAN relaxation, 128 runs (156 atoms): 91 to 918 s each on 16 vCPUs (AMD EPYC, Intel Xeon).", "HSE06 single point, 4 runs (156 atoms): 401 to 711 s each on 16 vCPUs (AMD EPYC, Intel Xeon)."]}